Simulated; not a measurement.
{"formula": "FeOF", "space_group": "P4_2/m", "property": "refractive index and optical absorption", "method": {"name": "r²SCAN+U by independent particles, moved to HSE06's gap, without excitons, local fields, phonons or spin–orbit coupling", "program": "dft", "known_error": "We have no test on magnets, and in our tests on 54 other crystals with direct gaps over 1.2 eV, it missed the refractive index measured below the gap by 3% on average."}, "notes": ["In a magnet one shift for all transitions is crude, and those within an ion's own shell, which colour many such crystals, are missing.", "The onsets share the error of HSE06's gap. In our tests on 44 magnetic insulators of 3d metals, HSE06 missed the measured gap, mostly an edge of absorption, by 0.7 eV on average, and was usually too wide.", "Coordinates of k are in the reciprocal axes of the conventional cell.", "The remaining notes are on the crystal's structure and ground state.", "In our tests on oxides, the gap in r²SCAN with a U missed measured ones by 0.5 eV on average, and was about as often too wide as too narrow.", "r²SCAN+U can choose the wrong magnetic order, or give one to a crystal that really has none."], "structure": {"cell": {"a": 6.567, "c": 3.038}, "sites": [["Fe", "4j", 0.2267, 0.2371, 0], ["O", "4j", 0.2596, 0.9515, 0], ["F", "4j", 0.2638, 0.5537, 0]], "relaxed_in": "r²SCAN+U (U = 2.5 eV on Fe)", "starting_structure": "a calculated one from the Materials Project"}, "values": {"refractive_index_at_long_wavelengths": 1.99, "electronic_permittivity": 3.95, "refractive_index_at_589_nm": 2.07, "refractive_index_at_589_nm_by_polarisation": {"across c": 2.03, "along c": 2.14}, "birefringence_at_long_wavelengths": 0.096, "birefringence_at_589_nm": 0.107, "abbe_number": 16, "onset_of_direct_absorption_at_1_per_μm_eV": 3.89, "onset_above_band_gap_eV": 0.1, "onset_of_direct_absorption_at_10_per_μm_eV": 4.02, "direct_absorption_at_589_nm_per_μm": 0, "efficiency_of_an_ideal_solar_cell_0.5_μm_thick_by_direct_absorption_percent": 0.1}, "ground_state": {"method": "r²SCAN+U", "program": "dft", "energy_above_hull_meV_per_atom": 2, "magnetic_order": "antiferromagnetic"}, "notes_on_the_results": {"notes": ["Every transition is moved up by 1.09 eV, which makes the least direct gap 3.86 eV, as in HSE06. The band gap in HSE06 is 3.79 eV, and without phonons nothing is absorbed between the two.", "The transition across r²SCAN+U's least direct gap, at a point near k = (0.5, 0.5, 0.25), is forbidden or nearly so: its Kane energy 2|p|²/m is under 0.01 eV. No transition at that point up to 3.0 eV higher has a mean Kane energy of 1 eV.", "Up to 11 eV, the mean ε₂, smoothed, has peaks of 5.7 at 4.8 eV, 3.4 at 6.2 eV and 5.5 at 7.7 eV."]}, "run_times": {"this_property": ["HSE06 single point with band energies (12 atoms, 64 k-points, bands at 3 k-points, spin-polarised): 44 s on 16 vCPUs (AMD EPYC).", "r²SCAN+U single point with independent-particle optics, 2 runs (12 atoms, 300 k-points, spin-polarised): 31 s (1 k-point for the optics, 38 empty bands) and 4.6 min (52 empty bands) on 16 vCPUs (AMD EPYC).", "Together these used 94 vCPU-minutes."]}}